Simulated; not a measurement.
{"formula": "MgNiIn2", "space_group": "Cmcm", "property": "orbital make-up of the electronic states", "method": {"name": "r²SCAN, with Löwdin's projections of the states", "program": "our DFT code", "known_error": "In our tests on 61 crystals, our DFT code and VASP agreed within 0.05 eV on a centre and 1 point on a share nine times in ten, but another choice of orbitals often changes a share by 10 to 60% of itself, and typically moves a centre by 0.1 eV, or by 0.3 for an early metal's d and 0.7 for a metal's p."}, "notes": ["Our DFT code projects the states on free atoms' orbitals, made orthogonal by Löwdin's method, and our own script averages over energy, so counts and shares are approximate.", "A shell's centre is the mean energy of the middle 80% of its filled states, over all its element's atoms, and its marks are the means around their 10% and 90% points. Its count includes its share of the bonds, so a formally empty shell has one too.", "Energies are from the Fermi level, and states are counted down to −12 eV, or −17 for In 5s and In 5p. A shell may have gaps between its marks, so its centre is a mean and needn't be a level. Weight in a distant band can pull a mark far out, and the centre too.", "Densities of states are of both spins, and are converged to about 5%, except beside narrow peaks and in dips. Those at the Fermi level are averaged over about 0.1 eV, so beside a steep edge they take in its tail.", "The rest of the states lies in shells that aren't named, such as most elements' outer s, or in no orbital, as between the atoms. Most metals' empty p shells aren't projected on, so their neighbours' counts and shares take in part of that weight.", "These states are calculated without spin–orbit coupling, which would split In 5p."], "structure": {"cell": {"a": 4.092, "b": 9.683, "c": 7.73}, "sites": [["Mg", "4c", 0, 0.0627, 0.25], ["Ni", "4c", 0, 0.7768, 0.25], ["In", "8f", 0, 0.3552, 0.0541]], "relaxed_in": "r²SCAN", "starting_structure": "a calculated one from the Alexandria database"}, "values": {"filled_shells": {"Ni 3d": {"electrons_per_atom": 9.0, "centre_eV": -1.7, "lower_mark_eV": -2.6, "upper_mark_eV": -1.0}, "In 5s": {"electrons_per_atom": 1.2, "centre_eV": -5.92, "lower_mark_eV": -9.0, "upper_mark_eV": -1.8}, "In 5p": {"electrons_per_atom": 2.6, "centre_eV": -3.34, "lower_mark_eV": -7.3, "upper_mark_eV": -0.6}}, "states_at_the_fermi_level_per_eV_per_atom": 0.34, "mean_states_per_eV_per_atom_in_ranges_from_the_fermi_level": {"−1.5 to 0 eV": 0.69, "−0.3 to 0 eV": 0.38, "0 to 0.3 eV": 0.34, "0 to 1.5 eV": 0.28}, "shares_at_the_fermi_level_percent": {"In 5p": 49, "Ni 3d": 27, "In 5s": 9, "the rest": 15}, "states_at_the_fermi_level_per_eV_per_atom_of_its_element": {"Ni 3d": 0.37, "In 5s": 0.06, "In 5p": 0.33}}, "ground_state": {"method": "r²SCAN", "program": "our DFT code", "energy_above_hull_meV_per_atom": 16, "magnetic_order": "none"}, "notes_on_the_results": {"notes": ["Within 1.5 eV of the Fermi level the density of states, per eV and atom and averaged over about 0.1 eV, is highest (2.31) at the lower end of that range. Within 1.5 eV of the Fermi level it is lowest (0.18) at +1.20 eV."]}, "run_times": {"this_property": ["Our DFT code, r²SCAN single point with density of states (8 atoms, 500 k-points, 2,601-point k-mesh for the density of states): 29 s on 16 vCPUs (AMD EPYC)."]}}